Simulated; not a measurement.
{"formula": "La3Ga2CrO9", "space_group": "P-3m1", "property": "band gap", "method": {"name": "HSE06, without phonons or spin–orbit coupling", "program": "dft", "known_error": "In our tests on 44 magnetic insulators of 3d metals, HSE06 missed the measured gap, mostly an edge of absorption, by 0.7 eV on average, and was usually too wide."}, "notes": ["Whether the gap is direct is judged in the zone of the magnetic cell, which is twice as large as the crystal's primitive cell and folds its bands.", "Excitations within a partly filled d shell can absorb light far below this gap.", "The remaining notes are on the crystal's structure and ground state.", "r²SCAN+U can choose the wrong magnetic order, or give one to a crystal that really has none."], "values": {"band_gap_eV": 3.68, "gap_type": "indirect", "least_direct_gap_eV": 3.92, "sizes_of_the_largest_moments_within_atomic_spheres_μB": {"Cr": 2.37}}, "structure": {"cell": {"a": 5.485, "c": 6.718}, "sites": [["La", "1a", 0, 0, 0], ["La", "2d", "1/3", "2/3", 0.3347], ["Ga", "2d", "1/3", "2/3", 0.8342], ["Cr", "1b", 0, 0, 0.5], ["O", "3e", 0.5, 0, 0], ["O", "6i", 0.1671, 0.8329, 0.6671]], "relaxed_in": "r²SCAN+U (U = 1 eV on Cr)", "starting_structure": "a calculated one from the Alexandria database"}, "ground_state": {"method": "r²SCAN+U", "program": "dft", "energy_above_hull_meV_per_atom": 42, "band_gap_eV": 2.64, "magnetic_order": "antiferromagnetic"}, "run_times": {"this_property": ["HSE06 single point with band energies (30 atoms, 18 k-points, bands at 6 k-points, spin-polarised): 77 s on 16 vCPUs (AMD EPYC)."]}}